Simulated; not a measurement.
{"formula": "RhIn3", "space_group": "Pnma", "property": "plasma frequency and Fermi velocity", "method": {"name": "r²SCAN", "program": "The DFT code and BoltzTraP2 26.3.1", "known_error": "In our tests on 28 metals, its plasma frequencies missed the measured ones by 13% in the median and were mostly too high, most of all in the magnets Fe and FeSn, at 1.7 and 2.6 times the measured."}, "notes": ["BoltzTraP2 interpolated the bands from 1944 irreducible k-points. The sums over the Fermi surface are at 300 K, without spin–orbit coupling. The plasma frequency is Drude's, unscreened. All electrons are taken to have one mean free path λ, which isn't calculated. Correlations that make electrons heavier are left out."], "values": {"plasma_frequency_eV": 3.89, "rms_fermi_velocity_1e5_m_per_s": 5.42, "resistivity_times_mean_free_path_1e-16_ohm_m2": 19.3, "lowest_plasma_frequency_eV": 3.8, "highest_plasma_frequency_eV": 4.01, "resistivity_times_mean_free_path_along_best_axis_1e-16_ohm_m2": 17.2, "resistivity_times_mean_free_path_along_worst_axis_1e-16_ohm_m2": 21.8}, "structure": {"cell": {"a": 7.398, "b": 8.369, "c": 5.347}, "sites": [["Rh", "4c", 0.1304, 0.25, 0.0683], ["In", "4c", 0.4947, 0.25, 0.9139], ["In", "8d", 0.1701, 0.552, 0.8658]], "relaxed_in": "r²SCAN", "starting_structure": "a calculated one from the Alexandria database"}, "ground_state": {"method": "r²SCAN", "program": "dft", "energy_above_hull_meV_per_atom": 25, "magnetic_order": "none"}, "notes_on_the_results": {"notes": ["The plasma frequency is 4.01 eV along a, 3.86 along c and 3.80 along b, with a root mean square of 3.89. On their own k-mesh, these sums have 0.41 states per eV and atom at the Fermi level.", "The resistivity times λ is 17.2 × 10⁻¹⁶ Ω m² along c, 19.5 along a and 21.8 along b, with a harmonic mean of 19.3.", "The remaining notes are on the crystal's structure and ground state.", "The crystal lies 25 meV per atom above another structure of this formula, one from the Materials Project in space group P4_2/mnm."]}, "run_times": {"this_property": ["r²SCAN single point with band energies, 10 runs (16 atoms, 144 k-points): from 13 s (bands at 54 k-points) to 93 s (bands at 972 k-points) on 16 vCPUs (Intel Xeon), summing to 7.5 min.", "BoltzTraP2, band interpolation and Boltzmann transport, 5 runs (16 atoms): from 4 s (7 bands, 54 irreducible k-points) to 20 s (8 bands, 1,944 irreducible k-points) on 4 vCPUs (AMD EPYC), summing to 38 s.", "Together these used 2.0 vCPU-hours."]}}